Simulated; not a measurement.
{"title": "Oxidant's insertion, on α-cristobalite SiO₂(101) with 4.9 single silanols per nm²: first AlEt₃ monomer binds at O–H and loses Et as C₂H₆; and in this step O₃ enters a C–H bond of the grafted group's Et", "sort": "oxidant's insertion", "process": "Steps of this sort occur in a co-reactant's half-cycle of atomic layer deposition. These molecules and this surface are one of many combinations that were calculated for comparison, and need not be a working process.", "equation": "O–AlEt₂* + O₃ → O–AlEt(CH₂CH₂–OOOH)*", "notation": "A star marks what is bound to the surface. The atoms before a grafted atom count the surface's hydrogens that its ligands have taken, and it may be bonded to more. Et is ethyl.", "surface": "α-cristobalite SiO₂(101) with 4.9 single silanols per nm², carrying the product of O–H* + AlEt₃ → O–AlEt₂* + C₂H₆. Its Al atom is bonded to one O and one OH of the face's own", "molecules": ["AlEt₃, triethylaluminium", "O₃, ozone"], "series": [{"series": "on several surfaces: first AlEt₃ monomer binds at X–H and loses Et as C₂H₆; and in this step O₃ enters a C–H bond of the grafted group's Et", "what_changes": "the surface", "here": "α-cristobalite SiO₂(101) with 4.9 single silanols per nm²"}, {"series": "on α-cristobalite SiO₂(101) with 4.9 single silanols per nm²: first MEt₃ binds at O–H and loses Et as C₂H₆; and in this step O₃ enters a C–H bond of the grafted group's Et", "what_changes": "the central atom M", "here": "Al"}, {"series": "on α-cristobalite SiO₂(101) with 4.9 single silanols per nm²: first AlL₃ binds at O–H and loses L as HL; and in this step O₃ enters a C–H bond of the grafted group's L", "what_changes": "the ligand L", "here": "Et"}], "method": {"slab": "The slab was cut from the bulk crystal, with two sheets of tetrahedra. Its lowest layers are held at the bulk's places, and their cut bonds are capped with H. Its top was annealed with the learned potential PET-MAD-S 1.6, and r²SCAN+rVV10 then chose among several forms. The cell has r²SCAN+rVV10's own lattice constants. For this record DFT relaxed all but the 40 held atoms of the slab's 126 (AlSi₃₂C₄H₂₅O₆₄), in a periodic cell of 12.86 by 12.86 Å at 99° (1.63 nm²) that is 25 Å high.", "dft": "Plane-wave PAW DFT in our DFT code, with a cutoff of 540 eV (around which the plane waves fade out), the Γ point alone, Gaussian smearing of 0.01 eV and a dipole correction. Each gas is one molecule in a box, at the same cutoff. Structures were converged on r²SCAN+rVV10's own forces, to 0.03 eV/Å unless a doubt says otherwise, by our optimiser, in which a learned potential only chooses the next point. Each energy is then a single point with a search for lower electronic states, magnetic ones included. The values in HSE06-D3(BJ), rev-vdW-DF2, RPBE and ωB97M-V are such single points on r²SCAN+rVV10's structures, and not those methods' own minima or saddles. RPBE has no dispersion term, so can put a state that dispersion binds, as it does a large adsorbed molecule, far too high.", "search": "Paths were searched with the potential PET-MAD (PET-MAD-S 1.6, learned from r²SCAN without spin), with D3(BJ) added. From 6 choices of reacting atoms it relaxed 224 poses with the bonds half made, tried to climb from 33 of them to saddles, and drove the bonds from 20 other starts, and found 8 paths, repeats included. A second learned potential made 166 further searches for saddles and relaxed 200 poses of the adsorbed gas. 6 of the lowest paths were then tried in DFT. The record gives one that runs downhill from the gas if there is one, and otherwise the lowest, preferring those without side reactions. Each saddle has a negative curvature in DFT, and was followed down on both sides. A lower path, or another reaction altogether, may exist. Any barrier between the gas and the path's start wasn't searched for in DFT.", "clusters": "A value “on a cluster” is the slab's in ωB97M-V, plus the named method's less ωB97M-V's on C3H13AlO5Si, which is cut from each structure around the reacting atoms, with H on its 5 cut bonds. A gas is its own cluster. Those runs are our DFT code's, all-electron and scalar-relativistic, with the functionals in x2c-TZVPPall with added diffuse functions, and with no counterpoise correction. CCSD(T) is on restricted Hartree–Fock orbitals, with a frozen core and frozen natural orbitals, in x2c-TZVPPall, and MP2 adds the step to x2c-QZVPPall with diffuse functions, without extrapolating. Whatever the cluster leaves out, such as most of a molecule's binding by dispersion, stays the hybrid's.", "zero_point_terms": "They are harmonic, from the vibrations of 10 atoms at and around the reacting bonds, with all the others held. Each is for r²SCAN+rVV10's own states, and needn't suit a method whose value is between others."}, "known_errors": ["This sort of step hasn't been checked against measurements. Where 17 of our saddles' energies from the gas were set against experiments, mostly for small molecules on silicon and metals, r²SCAN+rVV10 was off by 0.38 eV on average (70% of their mean size), and too low in 16. On the same structures the error was 0.30 eV (55%) in rev-vdW-DF2, 0.28 eV (51%) in RPBE.", "In 97 random steps of this kind, searched with one potential, a second search with twice the tries found a path more than 0.1 eV lower, or one with no barrier, in 16, where barriers averaged 0.9 eV. Three slower ones hadn't ended, and neither search can find a mechanism that wasn't among its routes.", "On our structures, mostly of non-metals, VASP's single points repeated 133 of r²SCAN+rVV10's barriers to 0.008 eV on average (1% of their mean size), and 159 reaction energies to 0.012 eV (1%). A finer k-mesh moved such values by under 0.01 eV on average (under 1%), and by 0.17 eV at most.", "Energies are electronic ones, extrapolated to no smearing, with no zero-point, thermal or entropy terms and no spin–orbit coupling. They hold for this slab and coverage, and the slab's size wasn't varied for this case."], "doubts": ["Ozone is partly a diradical, which one determinant describes poorly, so its barriers are less sure than the others'.", "Some of these results are doubtful; see the notes after them."], "reacting_bonds": {"site_and_mechanism": "at a CH₃ bonded to one C", "bonds_to_form": ["C120–O127", "H123–O129"], "bonds_to_break": ["C120–H123"]}, "outcome": "Two saddles were found on the path.", "values": [{"quantity": "barrier", "definition": "The energy of saddle 1 less that of the adsorbed complex. It's the path's largest rise from a minimum to a later saddle. The path itself starts 0.43 eV above the latter, and no barrier between those two was calculated.", "eV": {"r²SCAN+rVV10": 0.99, "CCSD(T) on a cluster": null, "HSE06-D3(BJ)": 0.94, "rev-vdW-DF2": 0.68, "RPBE": 0.64, "ωB97M-V": 1.11}, "agreement": "The slab's 4 methods with dispersion span 0.43 eV, or 43% of r²SCAN+rVV10's value.", "zero_point_term_to_add_eV": {"r²SCAN+rVV10": -0.09}}, {"quantity": "saddle's energy from the gas", "definition": "The energy of saddle 1 less that of the reactants apart. It's negative where the saddle lies below the gas's level.", "eV": {"r²SCAN+rVV10": -0.72, "CCSD(T) on a cluster": null, "HSE06-D3(BJ)": -0.36, "rev-vdW-DF2": -0.58, "RPBE": -0.19, "ωB97M-V": -0.17}, "agreement": "The slab's 4 methods with dispersion agree on the sign, and span 0.55 eV, or 76% of r²SCAN+rVV10's value. RPBE, without dispersion, has the same sign as r²SCAN+rVV10.", "zero_point_term_to_add_eV": {"r²SCAN+rVV10": -0.11}}, {"quantity": "reverse barrier", "definition": "The energy of saddle 1 less that of intermediate 1. It's the largest such rise on the way back from the path's end.", "eV": {"r²SCAN+rVV10": 1.79, "CCSD(T) on a cluster": null, "HSE06-D3(BJ)": 2.08, "rev-vdW-DF2": 1.65, "RPBE": 1.58, "ωB97M-V": 2.63}, "agreement": "The slab's 4 methods with dispersion span 0.98 eV, or 55% of r²SCAN+rVV10's value.", "zero_point_term_to_add_eV": {"r²SCAN+rVV10": -0.21}}, {"quantity": "adsorption energy, with the surface already a radical", "definition": "The energy of the adsorbed complex less that of the reactants apart. In that state the surface already has unpaired spins, so the gas isn't merely adsorbed. Only places near the reacting sites were searched.", "eV": {"r²SCAN+rVV10": -1.71, "CCSD(T) on a cluster": null, "HSE06-D3(BJ)": -1.3, "rev-vdW-DF2": -1.26, "RPBE": -0.83, "ωB97M-V": -1.28}, "agreement": "The slab's 4 methods with dispersion agree on the sign, and span 0.45 eV, or 26% of r²SCAN+rVV10's value. RPBE, without dispersion, has the same sign as r²SCAN+rVV10.", "zero_point_term_to_add_eV": {"r²SCAN+rVV10": -0.02}}, {"quantity": "reaction energy", "definition": "The energy of the path's end less that of the reactants apart. It's negative where the step releases energy. The product is the minimum in which this path ends, and may not be the lowest.", "eV": {"r²SCAN+rVV10": -2.15, "CCSD(T) on a cluster": null, "HSE06-D3(BJ)": -2.13, "rev-vdW-DF2": -1.94, "RPBE": -1.48, "ωB97M-V": -2.31}, "agreement": "The slab's 4 methods with dispersion agree on the sign, and span 0.37 eV, or 17% of r²SCAN+rVV10's value. RPBE, without dispersion, has the same sign as r²SCAN+rVV10.", "zero_point_term_to_add_eV": {"r²SCAN+rVV10": 0.14}}, {"quantity": "reaction energy to the lowest product found", "definition": "The same equation's energy, to the lowest product of a separate search over sites and conformers, which a learned potential proposed and DFT relaxed. No path to that product was calculated. This case's series take this value. Its route or site, before it relaxed: at a CH₃ bonded to one C. In it C120 is bonded to H122, H123, O127 and C121; H124 is bonded to O129; O127 is bonded to O128 and C120; O129 is bonded to H124 and O128.", "eV": {"r²SCAN+rVV10": -2.63, "HSE06-D3(BJ)": -2.57, "rev-vdW-DF2": -2.3, "RPBE": -1.57, "ωB97M-V": -2.81}, "agreement": "The slab's 4 methods with dispersion agree on the sign, and span 0.51 eV, or 19% of r²SCAN+rVV10's value. RPBE, without dispersion, has the same sign as r²SCAN+rVV10."}], "rate_constants": {"about": "log₁₀ of rates in s⁻¹ over one saddle at one site, by harmonic transition-state theory. Each takes its method's energies, and r²SCAN+rVV10's quantum vibrations of the atoms that the zero-point terms cover, with those under 50 cm⁻¹ raised to that. The spread is that of the methods with dispersion. It isn't the whole error, since tunnelling, other paths, anharmonic motion and the other atoms' entropy are left out. None is given where a barrier is too low for the theory, or from a molecule that the method binds by under 3kT. They haven't been checked against measurements, and aren't rates of growth or etching.", "tables": [{"of": "From the gas over saddle 1. It's for a free site and an ideal gas at 1 Torr, and holds while adsorbed molecules mostly desorb again. None is given where they would mostly fill the site.", "rates": [{"celsius": 400, "log10_per_second": {"r²SCAN+rVV10": null, "HSE06-D3(BJ)": null, "rev-vdW-DF2": null, "RPBE": 4.0, "ωB97M-V": 3.8}}]}, {"of": "From the adsorbed complex over saddle 1. The molecule can desorb instead, so this doesn't rank gases by how readily they react.", "rates": [{"celsius": 100, "log10_per_second": {"r²SCAN+rVV10": -0.5, "HSE06-D3(BJ)": 0.2, "rev-vdW-DF2": 3.6, "RPBE": 4.2, "ωB97M-V": -2.1}, "spread_in_decades": 5.7}, {"celsius": 200, "log10_per_second": {"r²SCAN+rVV10": 2.0, "HSE06-D3(BJ)": 2.5, "rev-vdW-DF2": 5.2, "RPBE": 5.7, "ωB97M-V": 0.7}, "spread_in_decades": 4.5}, {"celsius": 300, "log10_per_second": {"r²SCAN+rVV10": 3.6, "HSE06-D3(BJ)": 4.0, "rev-vdW-DF2": 6.3, "RPBE": 6.7, "ωB97M-V": 2.6}, "spread_in_decades": 3.7}, {"celsius": 400, "log10_per_second": {"r²SCAN+rVV10": 4.8, "HSE06-D3(BJ)": 5.1, "rev-vdW-DF2": 7.0, "RPBE": 7.4, "ωB97M-V": 3.9}, "spread_in_decades": 3.1}]}, {"of": "Backwards from intermediate 1 over saddle 1.", "rates": [{"celsius": 100, "log10_per_second": {"r²SCAN+rVV10": -8.7, "HSE06-D3(BJ)": -12.6, "rev-vdW-DF2": -6.8, "RPBE": -5.9, "ωB97M-V": -20.0}, "spread_in_decades": 13.2}, {"celsius": 200, "log10_per_second": {"r²SCAN+rVV10": -4.2, "HSE06-D3(BJ)": -7.3, "rev-vdW-DF2": -2.6, "RPBE": -1.9, "ωB97M-V": -13.0}, "spread_in_decades": 10.4}, {"celsius": 300, "log10_per_second": {"r²SCAN+rVV10": -1.2, "HSE06-D3(BJ)": -3.7, "rev-vdW-DF2": 0.1, "RPBE": 0.7, "ωB97M-V": -8.5}, "spread_in_decades": 8.6}, {"celsius": 400, "log10_per_second": {"r²SCAN+rVV10": 0.9, "HSE06-D3(BJ)": -1.2, "rev-vdW-DF2": 2.0, "RPBE": 2.5, "ωB97M-V": -5.3}, "spread_in_decades": 7.3}]}]}, "notes": ["Where two minima follow each other on the path, the saddle between them wasn't located. They can differ in conformation or in bonding.", "CCSD(T) on a cluster gave no energy for the arriving gas, saddle 1 and the adsorbed complex. A closed shell or a doublet on the cluster can't stand for the slab's spin.", "rev-vdW-DF2's values are less sure, since the program warned of the adsorbed complex (changed order).", "RPBE's values are less sure, since the program warned of the adsorbed complex (changed order)."], "states": {"about": "All of these are r²SCAN+rVV10's, unless a key names another method. An atom's number is its place in the cell, and a bonded neighbour is any atom within about 1.3 times the sum of the covalent radii, which at a saddle can be a mere contact. Energies count from the surface before the step, with any arriving gas far away. An imaginary wavenumber is from DFT's curvature along a direction that the optimiser's model gave, so its size is a lower limit. Stiff vibrations are the harmonic ones above 1300 cm⁻¹, of the atoms around the reacting bonds alone. Atoms' moments are Hirshfeld's. A slab's gap and edges are those of the whole thin slab at its k-points, surface states and underside included, so they aren't the material's own. Where a molecule has no bound empty level, its LUMO is a state of its box. The dipole is the whole cell's, and is positive where its positive end is on top.", "in_order": [{"state": "the surface before the step", "is": "a minimum", "lengths_Å": {"C120–H123": 1.09}, "bonded_neighbours_Å": {"C120": "H124 1.09, H123 1.09, H122 1.09, C121 1.54", "H123": "C120 1.09"}, "bader_charges_e": {"C120": 0.06, "H123": -0.03}, "gap_eV": {"r²SCAN+rVV10": 4.29, "HSE06-D3(BJ)": 5.12}, "band_edges_from_the_vacuum_eV": {"r²SCAN+rVV10": {"highest_filled": -5.91, "lowest_empty": -1.62}, "HSE06-D3(BJ)": {"highest_filled": -6.53, "lowest_empty": -1.41}}, "dipole_e_Å": -0.13}, {"state": "the arriving gas", "is": "a molecule of O₃", "bonded_neighbours_Å": {"O127": "O128 1.27", "O129": "O128 1.27"}, "bader_charges_e": {"O127": -0.1, "O129": -0.1}, "moments_muB": {"molecule": 0.0, "O127": 0.34, "O129": -0.34}, "homo_lumo_gap_eV": {"r²SCAN+rVV10": 2.37, "HSE06-D3(BJ)": 4.42}}, {"state": "the adsorbed complex", "is": "a minimum off the path, the lowest that was found with the gas whole, which may lie at another site", "energy_eV": -1.71, "lengths_Å": {"O127–Al112": 1.79, "O127–H109": 1.69}, "bonded_neighbours_Å": {"H109": "O105 0.99", "Al112": "O98 1.73, O127 1.79, O104 2.04, C114 1.96", "O127": "O128 1.59, Al112 1.79"}, "bader_charges_e": {"H109": 0.66, "Al112": 2.5, "O127": -0.9, "sum over the atoms from the gas": -0.88}, "moments_muB": {"cell": 2.0, "C121": 0.62, "O129": 0.61, "O128": 0.46}, "gap_eV": {"r²SCAN+rVV10": 1.53, "HSE06-D3(BJ)": 2.74}, "dipole_e_Å": 0.02, "other_bonds_since_the_reactants": "Al112–O127 formed, and Al112–C121 parted"}, {"state": "the path's start", "is": "a minimum", "energy_eV": -1.28, "lengths_Å": {"C120–O127": 3.19, "H123–O129": 3.56, "C120–H123": 1.09}, "other_bonds_since_the_reactants": "Al112–O127 formed, and O104–Al112 parted"}, {"state": "saddle 1", "is": "a saddle", "energy_eV": -0.72, "lengths_Å": {"C120–O127": 3.37, "H123–O129": 1.39, "C120–H123": 1.24}, "angles_deg": {"H123–C120–O127": 48, "C120–H123–O129": 170}, "imaginary_wavenumber_per_cm": 1354, "stiff_vibrations_per_cm": [1370, 1384, 1425, 1495, 3047, 3077, 3141, 3189], "bonded_neighbours_Å": {"C120": "H124 1.09, H122 1.09, H123 1.24, C121 1.43", "H123": "C120 1.24", "O127": "O128 1.45, Al112 1.78", "O129": "O128 1.31"}, "bader_charges_e": {"C120": -0.1, "H123": 0.27, "O127": -0.78, "O129": -0.29, "sum over the atoms from the gas": -1.0}, "moments_muB": {"cell": 0.0, "C121": 0.36, "O129": -0.3, "O128": -0.26}, "gap_eV": {"r²SCAN+rVV10": 1.42, "HSE06-D3(BJ)": 2.41}, "dipole_e_Å": 0.27, "other_bonds_since_the_reactants": "Al112–O127 formed, and O104–Al112 parted"}, {"state": "intermediate 1", "is": "a minimum", "energy_eV": -2.52, "lengths_Å": {"C120–O127": 3.29, "H123–O129": 0.97, "C120–H123": 4.29}, "bonded_neighbours_Å": {"C120": "H124 1.08, H122 1.08, C121 1.34, Al112 2.55", "H123": "O129 0.97", "O127": "O128 1.45, Al112 1.76", "O129": "H123 0.97, O128 1.42"}, "bader_charges_e": {"C120": -0.08, "H123": 0.59, "O127": -0.81, "O129": -0.59, "sum over the atoms from the gas": -1.47}, "gap_eV": {"r²SCAN+rVV10": 3.72, "HSE06-D3(BJ)": 5.15}, "dipole_e_Å": 0.11, "other_bonds_since_the_reactants": "Al112–O127 formed, and O104–Al112 and Al112–C121 parted"}, {"state": "intermediate 2", "is": "a minimum", "energy_eV": -2.43, "lengths_Å": {"C120–O127": 2.75, "H123–O129": 0.97, "C120–H123": 5.12}, "other_bonds_since_the_reactants": "Al112–O127 and Al112–O128 formed, and O104–Al112 and Al112–C121 parted"}, {"state": "saddle 2", "is": "a saddle", "energy_eV": -1.86, "lengths_Å": {"C120–O127": 1.87, "H123–O129": 0.97, "C120–H123": 4.46}, "angles_deg": {"H123–C120–O127": 16, "C120–H123–O129": 46}, "imaginary_wavenumber_per_cm": 234, "stiff_vibrations_per_cm": [1420, 1455, 1519, 3084, 3135, 3173, 3232, 3651], "bonded_neighbours_Å": {"C120": "H122 1.08, H124 1.08, C121 1.41", "H123": "O129 0.97", "O127": "O128 1.45, Al112 1.84", "O129": "H123 0.97, O128 1.42"}, "bader_charges_e": {"C120": 0.12, "H123": 0.59, "O127": -0.7, "O129": -0.55, "sum over the atoms from the gas": -1.3}, "gap_eV": {"r²SCAN+rVV10": 3.89, "HSE06-D3(BJ)": 4.97}, "dipole_e_Å": 0.2, "other_bonds_since_the_reactants": "Al112–O127 formed, and O104–Al112 parted"}, {"state": "the path's end", "is": "a minimum", "energy_eV": -2.15, "lengths_Å": {"C120–O127": 1.49, "H123–O129": 0.98, "C120–H123": 3.88}, "bonded_neighbours_Å": {"C120": "H124 1.09, H122 1.09, O127 1.49, C121 1.51", "H123": "O129 0.98", "O127": "O128 1.47, C120 1.49, Al112 1.98", "O129": "H123 0.98, O128 1.40"}, "bader_charges_e": {"C120": 0.39, "H123": 0.61, "O127": -0.72, "O129": -0.55, "sum over the atoms from the gas": -1.31}, "gap_eV": {"r²SCAN+rVV10": 4.02, "HSE06-D3(BJ)": 5.34}, "dipole_e_Å": 0.12, "other_bonds_since_the_reactants": "Al112–O127 formed, and O104–Al112 parted"}]}, "structures": {"about": "Positions in Å of the reacting groups and the atoms that hold them, with the vacuum along +z. The slab is periodic in its plane, so two bonded atoms may be printed a cell apart. The minima and saddles are r²SCAN+rVV10's.", "the path's start": "Al112 1.39 11.12 15.53; C120 2.09 8.17 15.72; C121 2.82 9.45 15.93; H122 1.48 7.89 16.57; H123 1.47 8.18 14.82; H124 2.83 7.37 15.54; O127 -0.06 10.45 16.30; O128 -0.92 9.70 15.33; O129 -1.80 9.04 15.92", "saddle 1": "Al112 1.34 11.07 15.51; C120 2.15 8.19 15.70; C121 2.85 9.42 15.90; H122 1.87 7.65 16.61; H123 1.02 8.39 15.25; H124 2.53 7.56 14.90; O127 -0.16 10.57 16.34; O128 -0.81 9.33 15.93; O129 -0.25 8.82 14.86", "saddle 2": "Al112 0.71 10.88 15.45; C120 1.92 8.66 16.08; C121 2.33 9.96 16.42; H122 1.59 7.96 16.84; H123 -2.48 8.66 15.40; H124 2.26 8.21 15.15; O127 0.19 9.11 15.54; O128 -0.77 8.45 14.68; O129 -1.82 7.96 15.50", "the path's end": "Al112 0.73 10.84 15.44; C120 1.12 8.34 16.10; C121 1.93 9.57 16.44; H122 0.66 7.82 16.95; H123 -2.69 8.38 15.41; H124 1.59 7.63 15.42; O127 0.02 9.00 15.36; O128 -0.97 8.09 14.76; O129 -1.95 7.83 15.73"}, "notes_on_the_results": {"doubts": ["The path's start lies 0.43 eV above the adsorbed complex. No path up to it was converged, so a higher saddle may lie there. Or a much easier way may start from that complex.", "In the adsorbed complex the surface's own atoms have moments of 0.9 μB in all, where they had almost none. So an electron has already passed, or a bond has opened, and any value that counts from that state isn't from the unreacted gas.", "Another proposed path, which might be lower, came to nothing in DFT. It reacted in another way first.", "The total spin changes between the reactants apart and the adsorbed complex. The crossing between the spin states wasn't calculated, and may lie higher or slow the step.", "The single point of the adsorbed complex has a force of 0.28 eV/Å, where the run that made its structure had 0.03.", "The program warned of the electronic state or energy of the adsorbed complex (uncompensated moments)."]}, "run_times": ["search for the lowest product with the learned potential PET-MAD and D3(BJ), 2 runs (129 to 134 atoms): 508 to 707 s each on 16 vCPUs (AMD EPYC).", "first guesses at the step's saddles with the learned potential PET-MAD and D3(BJ), 2 runs (129 to 134 atoms): 346 to 362 s each on 16 vCPUs (AMD EPYC, Intel Xeon).", "relaxations with a learned potential, and not DFT, 3 runs (126 to 129 atoms): 28 to 62 s each on one shared H100.", "checks of the proposed structures with the learned potential PET-MAD and D3(BJ), 3 runs (129 to 134 atoms): 22 to 680 s each on 8 vCPUs (AMD EPYC).", "r²SCAN+rVV10 relaxation in our DFT code, with the learned potential PET-MAD choosing the steps, 14 runs (112 to 129 atoms): 32 to 861 s each on 16 vCPUs (AMD EPYC, Intel Xeon).", "r²SCAN+rVV10 single point in our DFT code, with a search for lower electronic states, 20 runs (112 to 129 atoms): 43 to 928 s each on 16 vCPUs (AMD EPYC, AMD EPYC 9755, Intel Xeon, Intel Xeon 6975P-C).", "r²SCAN+rVV10 relaxation of a molecule in our DFT code, with the learned potential PET-MAD choosing the steps, 3 runs (3 to 22 atoms): 18 to 64 s each on 8 vCPUs (AMD EPYC).", "r²SCAN+rVV10 single point of a molecule in our DFT code, with a search for lower electronic states, 3 runs (3 to 22 atoms): 31 to 55 s each on 8 vCPUs (AMD EPYC).", "search for the step's paths with the learned potential PET-MAD and D3(BJ) (129 atoms): 4,077 s on 16 vCPUs (AMD EPYC).", "searches for saddles and their ends with a learned potential, and not DFT, 3 runs (129 atoms): 24 to 679 s each on one shared H100.", "turning groups about their bonds, with no energies: 3 s on 4 vCPUs (AMD EPYC).", "r²SCAN+rVV10 search for saddles and their ends in our DFT code, with the learned potential PET-MAD choosing the steps (129 atoms): 30,728 s on 16 vCPUs (Intel Xeon).", "rev-vdW-DF2 single point in our DFT code, with a search for lower electronic states, 2 runs (126 to 129 atoms): 49 to 116 s each on 16 vCPUs (AMD EPYC, Intel Xeon).", "RPBE single point in our DFT code, with a search for lower electronic states, 2 runs (126 to 129 atoms): 28 to 40 s each on 16 vCPUs (AMD EPYC, Intel Xeon).", "HSE06-D3(BJ) single point in our DFT code, with a search for lower electronic states (129 atoms): 18 s on one H100.", "ωB97M-V single point in our DFT code, with a search for lower electronic states (129 atoms): 36 s on one H100.", "rev-vdW-DF2 single point of a molecule in our DFT code, with a search for lower electronic states (3 atoms): 19 s on 8 vCPUs (AMD EPYC).", "RPBE single point of a molecule in our DFT code, with a search for lower electronic states (3 atoms): 10 s on 8 vCPUs (AMD EPYC).", "HSE06-D3(BJ) single point of a molecule in our DFT code, with a search for lower electronic states (3 atoms): 12 s on 8 vCPUs (AMD EPYC).", "ωB97M-V single point of a molecule in our DFT code, with a search for lower electronic states (3 atoms): 31 s on 8 vCPUs (AMD EPYC).", "HSE06-D3(BJ) single point in our DFT code, with a search for lower electronic states (126 atoms): 14 s on one H200.", "ωB97M-V single point in our DFT code, with a search for lower electronic states (126 atoms): 25 s on one H200.", "rev-vdW-DF2 single points on 5 structures in our DFT code, with a search for lower electronic states (129 atoms): 563 s on 16 vCPUs (AMD EPYC).", "RPBE single points on 5 structures in our DFT code, with a search for lower electronic states (129 atoms): 446 s on 16 vCPUs (Intel Xeon).", "HSE06-D3(BJ) single points on 5 structures in our DFT code, with a search for lower electronic states (129 atoms): 85 s on one H100.", "ωB97M-V single points on 5 structures in our DFT code, with a search for lower electronic states (129 atoms): 172 s on one H100.", "r²SCAN+rVV10 force constants by finite differences in our DFT code, 6 runs (126 to 129 atoms): 453 to 2,432 s each on 16 vCPUs (AMD EPYC, Intel Xeon).", "r²SCAN+rVV10 force constants by finite differences in our DFT code (3 atoms): 103 s on 8 vCPUs (AMD EPYC).", "single points of a molecule or a capped cluster in HSE06-D3(BJ), ωB97M-V, r²SCAN+rVV10, in a triple-zeta basis, in our DFT code, 4 runs (20 to 23 atoms): 20 to 29 s each on 8 vCPUs (Intel Xeon).", "CCSD(T) of a molecule or a capped cluster in a triple-zeta basis, with MP2 in a quadruple-zeta one, in our DFT code (20 atoms): 76 s on 16 vCPUs (Intel Xeon).", "CCSD(T) of a molecule or a capped cluster in a triple-zeta basis, with MP2 in a quadruple-zeta one, in our DFT code, 3 runs (23 atoms): 49 to 56 s each on 32 vCPUs (AMD EPYC)."]}